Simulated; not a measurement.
{"formula": "UI4Br", "space_group": "P-1", "property": "magnetic ground state among collinear orders", "method": {"name": "r²SCAN+rVV10", "program": "dft", "known_error": "On compounds of Ce, Yb and the actinides in our tests, it told rightly whether a magnet has a net moment or is an antiferromagnet in 29 of 41, and gave moments to 30 of 43 that have no magnetic order. Its competing phases and elements may have used any of our builds. Put on one zero, their energies agreed within 0.13 meV per atom in nine of ten, but about one magnetic run in fifty ended in another state."}, "notes": ["The moments are spins alone, and a site's is that within a sphere whose radius is about 0.4 of its atom's shortest bond.", "A label such as I1 counts that element's sites, in the structure's order.", "The values with spin–orbit coupling rest on a further run, with no atom moved and the spins started along c. All the others leave it out. A small change in an actinide's spin doesn't show that the coupling matters little.", "A partly filled 5f shell has several states in r²SCAN, and a calculation can end in one that is up to 0.1 eV per atom above the lowest, with another gap and another ranking of the magnetic orders.", "The moments on uranium are the spins alone, without the orbital moment, which opposes the spin and is usually as large or larger. The real moments on uranium, and their order, may be quite different, or they may vanish.", "r²SCAN puts the filled 5f levels of uranium too high and the empty ones too low, so the real gap may be much wider than r²SCAN's, as it was by 1.5 to 2 eV in our tests of three dioxides.", "With spin–orbit coupling a gap in r²SCAN+rVV10 is usually too narrow, so it needn't be nearer the real one than the gap without."], "caution": "Some of these results are doubtful; see the notes after them.", "structure": {"cell": {"a": 7.234, "b": 7.88, "c": 10.622, "alpha": 109.43, "beta": 89.23, "gamma": 116.64}, "sites": [["U", "2i", 0.0994, 0.2144, 0.222], ["I", "2i", 0.1267, 0.5966, 0.841], ["I", "2i", 0.2667, 0.2007, 0.9515], ["I", "2i", 0.3182, 0.002, 0.2556], ["I", "2i", 0.4603, 0.6031, 0.3479], ["Br", "2i", 0.0709, 0.8106, 0.5608]], "relaxed_in": "r²SCAN+rVV10", "starting_structure": "a guess, made by putting other elements into another crystal's structure, and relaxing or resizing it with learned potentials"}, "values": {"magnetic_order": "antiferromagnetic", "kind_of_order_is_decided_in_this_method": true, "net_moment_μB_per_formula_unit": 0.0, "site_moments_μB": {"U": [1.33, -1.33], "I1": [0.08, -0.08], "I3": [0.08, -0.08], "I4": [0.06, -0.06], "Br": [0.05, -0.05]}, "with_spin_orbit": {"sizes_of_spin_moments_μB": {"U": 1.2}}, "without_it_on_the_same_k_points": {"sizes_of_spin_moments_μB": {"U": 1.33}}, "list_of_orders": [{"order": "the ground state's order (spins opposed in all of the U–U pairs at 4.58 Å, none at 6.71 Å, none at 6.97 Å and all at 7.55 Å)", "energy_meV_per_magnetic_atom": -4.4}, {"order": "spins opposed in all of the U–U pairs at 4.58 Å, none at 6.71 Å, all at 6.97 Å and all at 7.55 Å", "energy_meV_per_magnetic_atom": -4.3}, {"order": "spins opposed in all of the U–U pairs at 4.58 Å, all at 6.71 Å, all at 6.97 Å and none at 7.55 Å", "energy_meV_per_magnetic_atom": -4.2}, {"order": "spins opposed in all of the U–U pairs at 4.58 Å, all at 6.71 Å, none at 6.97 Å and none at 7.55 Å", "energy_meV_per_magnetic_atom": -4.1}, {"order": "parallel spins", "energy_meV_per_magnetic_atom": 0}]}, "ground_state": {"method": "r²SCAN+rVV10", "program": "dft", "energy_above_hull_meV_per_atom": 11}, "notes_on_the_results": {"notes": ["By their coarse meshes of k-points, the list's energies can be several meV off.", "The crystal's relaxation moved far from the starting structure.", "Spins are opposed in all of the U–U pairs at 4.58 Å. The spins form (010) layers 2.8 to 3.7 Å apart, two up and two down.", "This is the lowest state found from 22 collinear starts. The list's distances and energies, per U, are from rougher runs with fewer k-points, on the structure relaxed from parallel spins. With the full k-points, and relaxed only where that promised a gain, this state lies 4.4 meV per U below parallel spins. Relaxing this order promised next to no gain, so its structure is the one to which the parallel start relaxed. The list leaves out further states, from −3.8 up.", "The ground state's band edges weren't searched for again with spin–orbit coupling, so its gap with that may be too wide."]}}